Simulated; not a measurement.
{"formula": "V3TeI4Cl3", "space_group": "Cm", "property": "effective masses", "method": {"name": "r²SCAN+U+rVV10 without spin–orbit coupling or phonons, as the bare bands' conductivity masses, averaged over each edge's carriers at 300 K", "program": "The DFT code and BoltzTraP2 26.3.1"}, "notes": ["The layers lie in the ab plane.", "A carrier's mass is the harmonic mean over directions.", "The distance to the next band is the least at one k-point, among the states within 0.1 eV of the edge.", "A density-of-states mass is that of one band with both spins which would hold as many carriers.", "The moments are held in their order, which a real crystal may have lost at 300 K. Another order, even of nearly the same energy, can halve or double a heavy mass.", "These masses can depend strongly on the U, and with the same U two codes differed by a quarter in one of our tests. Real carriers in such a crystal may hop as small polarons, which are left out.", "Coordinates of k are in the reciprocal axes of the conventional cell.", "The remaining notes are on the crystal's structure and ground state.", "The ground state's two gaps alone don't show whether spin–orbit coupling has inverted the bands.", "In our tests on five chlorides and bromides, the gap in r²SCAN with a U was up to 1.5 eV too narrow.", "With spin–orbit coupling a gap in r²SCAN+U+rVV10 is usually too narrow, unless the bands are inverted, so it needn't be nearer the real one than the gap without.", "r²SCAN+U+rVV10 can choose the wrong magnetic order, or give one to a crystal that really has none.", "With a U, an order of the d orbitals can distort a crystal far more than it really does."], "caution": "Some of these results are doubtful; see the notes after them.", "values": {"electron_mass_mₑ": 4.1, "electron_masses_by_direction_mₑ": {"along b": 2.3, "at 3° from a": 4.1, "at 3° from the normal to the ab plane": 19}, "electron_mass_within_layers_mₑ": 3.0, "electron_density_of_states_mass_mₑ": 3.3, "effective_density_of_conduction_states_at_300_K_per_cm3": 1.5e+20, "conduction_bottom_at": "near k = (0.96, 0, 0.18)", "distance_to_the_next_conduction_band_of_its_spin_eV": 0.02, "distance_to_the_conduction_bottom_of_the_other_spin_eV": 1.53, "hole_mass_mₑ": 3.4, "hole_masses_by_direction_mₑ": {"along b": 2.3, "along a": 2.7, "along c": 14}, "hole_mass_within_layers_mₑ": 2.5, "hole_density_of_states_mass_mₑ": 3.2, "effective_density_of_valence_states_at_300_K_per_cm3": 1.4e+20, "valence_top_at": "Γ", "distance_to_the_next_valence_band_of_its_spin_eV": 0.0, "distance_to_the_valence_top_of_the_other_spin_eV": 0.06}, "structure": {"cell": {"a": 13.239, "b": 7.594, "c": 6.43, "beta": 91.08}, "sites": [["V", "2a", 0, 0, 0], ["V", "4b", 0.2272, 0.2217, 0.9991], ["Te", "2a", 0.1557, 0, 0.708], ["I", "2a", 0.6515, 0, 0.7543], ["I", "2a", 0.8218, 0, 0.24], ["I", "4b", 0.4053, 0.2478, 0.7646], ["Cl", "2a", 0.3059, 0, 0.2166], ["Cl", "4b", 0.0782, 0.2244, 0.2079]], "relaxed_in": "r²SCAN+U+rVV10 (U = 1 eV on V)", "starting_structure": "a calculated one, made by putting other elements into a structure from the Materials Project or the Crystallography Open Database and relaxing it with the learned potential PET-OMat"}, "ground_state": {"method": "r²SCAN+U+rVV10", "program": "dft", "energy_above_hull_meV_per_atom": 160, "magnetic_order": "ferromagnetic"}, "notes_on_the_results": {"notes": ["Spin–orbit coupling, which is left out, takes much of r²SCAN+U+rVV10's gap, so the real masses may be far from these, and even several times lighter.", "HSE06 puts the conduction bottom at Γ, so the electrons' masses may differ from these.", "The gap of these bands, 0.37 eV, is well under HSE06's, 1.25, but HSE06 can overstate the gaps of such compounds, so either may be the nearer.", "The real crystal may be a metal, without these band edges.", "The remaining notes are on the crystal's structure and ground state.", "The crystal's relaxation began in space group P3m1 with 11 atoms in the primitive cell, and didn't keep that symmetry."], "on_the_method": {"known_error": "We have no test on magnets or on bands as narrow as its electrons' and holes', whose masses depend strongly on the functional and the U, and whose real carriers often hop as small polarons."}}, "run_times": {"this_property": ["r²SCAN+U+rVV10 single point with band energies, 7 runs (11 atoms, 144 k-points, spin-polarised): from 29 s (bands at 1 k-point) to 2.9 min (bands at 291 k-points) on 16 vCPUs, summing to 11 min.", "BoltzTraP2, band interpolation and Boltzmann transport (11 atoms, 8 bands, 805 irreducible k-points): 26 s on 4 vCPUs (AMD EPYC).", "Together these used 3.0 vCPU-hours."]}}